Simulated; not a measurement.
{"formula": "HfZr3O8", "space_group": "P1", "property": "band gap's change with temperature", "method": {"name": "the non-adiabatic theory of Allen, Heine and Cardona, with r²SCAN's electrons and harmonic phonons from displaced atoms in a supercell, and a learned potential's thermal expansion", "program": "VASP 6.6.1, with our DFT code for the Born charges, the electronic permittivity and the expansion's effect on the gap; UPET 0.3.1 for the learned potentials; phonopy 4.13.0 to test the phonons; and our own scripts for the force constants, the longest polar waves, Fröhlich's estimate and the expansion", "known_error": "In our tests on tetrahedral group IV, III–V and II–VI semiconductors, 12 slopes near 300 K were typically 12% off measurement, mostly too gentle, and 15 zero-point shifts 40% off (most against the values in Miglio et al., arXiv:2011.12765), mostly too large in size, but other crystals may err far more: in LiH the method missed nearly all of the gap's measured fall from 0 to 300 K."}, "notes": ["Each shift, and each change of the cell, is from the static crystal, whose atoms are at rest. A band edge's shift is positive upward in energy. The edges' wave vectors are the ground state's, and a real or warm crystal may order its valleys otherwise. Excitons, spin–orbit coupling and the phonons' anharmonicity are left out.", "The thermal expansion is by the quasi-harmonic approximation to first order, in the learned potential PET-OMAD, on a structure that the potential relaxed and DFT didn't. Its strains are put on the cell that is given, and DFT gives their effect on the gap.", "Such potentials' expansions are typically 10 to 20% off measurement, and sometimes far more, and they often err on which axis expands more.", "The phonons were calculated in one supercell, of 48 atoms and with one wave vector for its electrons, and interpolated to a mesh of 14×16×14, with a correction for longer polar waves.", "A broadening of the levels by 20 meV leaves the polar phonons' part of the slope unsure by about 20%, and usually too steep.", "The interpolation has the atoms' dipoles but not their quadrupoles, which overstates the piezoelectric coupling to sound, and can steepen the gap's fall by a few hundredths of a meV/K.", "With Hf, spin–orbit coupling can change an edge and its shift.", "Fröhlich's binding, αħω, is what the field of the polar phonons alone would give a carrier at its band edge, and is only for comparison. Its mass is the square of the mean of √m over directions and over the edge's bands, a polar phonon's energy from the edge.", "A band edge's k is in the reciprocal vectors of the cell that is given.", "The gap at 300 K is the ground state's gap without spin–orbit coupling plus the shift, so it has that gap's error.", "The remaining notes are on the crystal's structure and ground state.", "The gap in r²SCAN is typically 20 to 30% too narrow, by our tests."], "values": {"slope_at_300_K_meV_per_K": -0.67, "zero_point_shift_meV": -524, "shift_at_300_K_meV": -626, "change_from_0_to_300_K_meV": -102, "band_gap_at_300_K_in_r²SCAN_eV": 3.81, "by_vibrations_at_a_fixed_lattice": {"slope_at_300_K_meV_per_K": -0.63, "zero_point_shift_meV": -508, "shift_at_300_K_meV": -603}, "by_thermal_expansion": {"slope_at_300_K_meV_per_K": -0.04, "zero_point_shift_meV": -16, "shift_at_300_K_meV": -23}, "valence_edge_at_a_fixed_lattice": {"at": "Γ", "slope_at_300_K_meV_per_K": 0.36, "zero_point_shift_meV": 259, "shift_at_300_K_meV": 313}, "conduction_edge_at_a_fixed_lattice": {"at": "a point near k = (−0.44, 0.39, 0.27)", "slope_at_300_K_meV_per_K": -0.27, "zero_point_shift_meV": -249, "shift_at_300_K_meV": -290}, "frohlich_coupling": {"hole": 3.3, "electron": 3.5}, "frohlich_binding_meV": {"hole": 255, "electron": 270}, "frohlich_mass_m_e": {"hole": 2.3, "electron": 2.6}, "mean_electronic_permittivity": 5.0, "mean_static_permittivity": 24.3, "mean_polar_phonon_meV": 78, "mean_phonon_meV": 46, "rms_displacement_along_one_axis_pm": {"O": {"0 K": 5.3, "300 K": 7.1}, "Zr": {"0 K": 3.2, "300 K": 5.7}, "Hf": {"0 K": 2.7, "300 K": 5.5}}, "volume_change_in_a_learned_potential_percent": {"0 K": 0.59, "300 K": 0.85}, "axes_change_at_300_K_in_a_learned_potential_percent": {"a": 0.28, "b": 0.22, "c": 0.35}}, "structure": {"cell": {"a": 5.062, "b": 5.088, "c": 5.276, "alpha": 89.92, "beta": 89.98, "gamma": 89.85}, "sites": [["Hf", "1a", 0, 0, 0], ["Zr", "1a", 0.0015, 0.4996, 0.5627], ["Zr", "1a", 0.534, 0.9992, 0.501], ["Zr", "1a", 0.5339, 0.4999, 0.0624], ["O", "1a", 0.1996, 0.8585, 0.6688], ["O", "1a", 0.2, 0.3551, 0.8999], ["O", "1a", 0.3337, 0.8597, 0.1672], ["O", "1a", 0.3392, 0.361, 0.4006], ["O", "1a", 0.732, 0.7508, 0.8025], ["O", "1a", 0.7329, 0.2495, 0.7626], ["O", "1a", 0.8059, 0.7519, 0.3005], ["O", "1a", 0.807, 0.2502, 0.261]], "relaxed_in": "r²SCAN", "starting_structure": "an ordered model of a disordered alloy, made by putting other elements into a structure from the Materials Project or the Crystallography Open Database and relaxing it with the learned potential PET-OMat"}, "ground_state": {"method": "r²SCAN", "program": "our DFT code", "energy_above_hull_meV_per_atom": 18, "band_gap_eV": 4.43, "band_gap_with_spin_orbit_eV": 4.42, "magnetic_order": "none"}, "notes_on_the_results": {"notes": ["A second learned potential, PET-MAD, gives its own expansion, likewise of a structure that it relaxed, which moves the gap by −18 meV at 0 K and −26 meV at 300 K, with a slope of −0.049 meV/K.", "Halving that mesh moves the shifts at 0 and 300 K by 4 and 7 meV, and the slope by 0.04 meV/K.", "In VASP's runs for the vibrations, the gap between the wave vectors of the ground state's edges is 4.41 eV before any shift."]}, "run_times": {"this_property": ["Our DFT code, r²SCAN single point (12 atoms, 72 k-points): 7 s on 4 vCPUs (AMD EPYC 9R45).", "Our DFT code, r²SCAN single point, 7 runs (12 atoms, 288 k-points): 12 to 14 s each on 16 vCPUs (AMD EPYC), summing to 89 s.", "Our DFT code, r²SCAN DFPT permittivity and Born charges with their ground state (12 atoms, 72 k-points, further k-points of its own for the field's response): 3 s on one H100 GPU.", "The learned potential PET-OMAD, relaxation, and quasi-harmonic phonons in supercells (12-atom unit cell): 2.8 min on 4 vCPUs (AMD EPYC).", "Our DFT code, r²SCAN single point with band energies, 10 runs (12 atoms, 72 k-points): from 12 s (bands at 1 k-point) to 37 s (bands at 71 k-points) on 4 vCPUs, summing to 4.1 min.", "The learned potential PET-MAD, relaxation, and quasi-harmonic phonons in supercells (12-atom unit cell): 4.3 min on 4 vCPUs (AMD EPYC)."]}}